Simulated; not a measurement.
{"formula": "SrBi5O9", "space_group": "P1", "property": "band gap", "method": {"name": "HSE06, without phonons or spin–orbit coupling", "program": "dft", "known_error": "We have no test on such magnets, and in our tests on 44 magnetic insulators of 3d metals HSE06 missed the measured gap by 0.7 eV on average."}, "notes": ["Whether the gap is direct is judged in the zone of the magnetic cell, which is twice as large as the crystal's primitive cell and folds its bands.", "Spin–orbit coupling, which is left out, may narrow or close this gap.", "In our tests on 266 insulators with bismuth, it took 0.45 eV off the gap in the median, and up to 1.7.", "HSE06 with spin–orbit coupling isn't set up here for magnets.", "The remaining notes are on the crystal's structure and ground state.", "The ground state's band edges weren't searched for again with spin–orbit coupling, so its gap with that may be too wide. The ground state's two gaps alone don't show whether spin–orbit coupling has inverted the bands.", "r²SCAN+rVV10 can choose the wrong magnetic order, or give one to a crystal that really has none."], "caution": "The crystal's structure or ground state is in some doubt; see the notes after the results.", "structure": {"cell": {"a": 4.06, "b": 6.722, "c": 9.657, "alpha": 81.25, "beta": 77.74, "gamma": 89.13}, "sites": [["Sr", "1a", 0, 0, 0], ["Bi", "1a", 0.1295, 0.4011, 0.653], ["Bi", "1a", 0.3332, 0.1252, 0.33], ["Bi", "1a", 0.5155, 0.4981, 0.9953], ["Bi", "1a", 0.6625, 0.9061, 0.6658], ["Bi", "1a", 0.8094, 0.5855, 0.314], ["O", "1a", -0.0066, 0.3629, 0.8713], ["O", "1a", 0.1844, 0.0665, 0.6827], ["O", "1a", 0.3303, 0.4829, 0.2716], ["O", "1a", 0.4497, 0.1697, 0.1063], ["O", "1a", 0.567, 0.8559, 0.8843], ["O", "1a", 0.5863, 0.5739, 0.6597], ["O", "1a", 0.7641, 0.2659, 0.41], ["O", "1a", 0.8367, 0.9106, 0.2909], ["O", "1a", 0.9124, 0.613, 0.09]], "relaxed_in": "r²SCAN+rVV10", "starting_structure": "a calculated one from the Alexandria database"}, "values": {"band_gap_eV": 1.57, "gap_type": "indirect", "least_direct_gap_eV": 1.61, "band_gap_with_spin_orbit_eV": null, "sizes_of_the_largest_moments_within_atomic_spheres_μB": {"O": 0.37}}, "ground_state": {"method": "r²SCAN+rVV10", "program": "dft", "energy_above_hull_meV_per_atom": 95, "band_gap_eV": 0.82, "band_gap_with_spin_orbit_eV": 0.77, "magnetic_order": "antiferromagnetic", "kind_of_order_is_decided_in_this_method": false}, "notes_on_the_results": {"notes": ["The remaining notes are on the crystal's structure and ground state.", "Learned potentials relaxed some other structures of this formula and put them higher, and DFT didn't calculate them, so one may still be lower.", "The magnetic order is undecided, since the lowest states are too close to rank with confidence.", "The gap depends on the order: in r²SCAN+rVV10 and on the same k-points, another state, with a net moment of 1.0 μB per formula unit, has a gap that is 0.34 eV narrower."]}, "run_times": {"this_property": ["HSE06 single point with band energies (30 atoms, 20 k-points, bands at 8 k-points, spin-polarised): 2.6 min on 32 vCPUs (AMD EPYC)."]}}